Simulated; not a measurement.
{"formula": "CsCr(PO4)2", "space_group": "P-3", "property": "magnetic ground state among collinear orders", "method": {"name": "r²SCAN+U (U = 1 eV on Cr)", "program": "dft", "known_error": "On oxides and halides with a U in our tests, it told rightly whether a magnet has a net moment or is an antiferromagnet in 158 of 184, missed measured ordered moments by 0.3 μB on average, and gave an order to 10 of 11 that really have none. Its competing phases and elements may have used any of our builds. Put on one zero, their energies agreed within 0.13 meV per atom in nine of ten, but about one magnetic run in fifty ended in another state."}, "notes": ["The moments are spins alone, and a site's is that within a sphere whose radius is about 0.4 of its atom's shortest bond.", "A label such as O1 counts that element's sites, in the structure's order.", "The polarisation is averaged over about 0.1 eV."], "caution": "Some of these results are doubtful; see the notes after them.", "structure": {"cell": {"a": 4.82, "c": 9.039}, "sites": [["Cs", "1a", 0, 0, 0], ["Cr", "1b", 0, 0, 0.5], ["P", "2d", "1/3", "2/3", 0.3207], ["O", "2d", "1/3", "2/3", 0.1552], ["O", "6g", 0.0613, 0.3436, 0.381]], "relaxed_in": "r²SCAN+U (U = 1 eV on Cr)", "starting_structure": "a calculated one from the Alexandria database"}, "values": {"magnetic_order": "ferromagnetic", "kind_of_order_is_decided_in_this_method": false, "net_moment_μB_per_formula_unit": 1.0, "magnetisation_T": 0.064, "site_moments_μB": {"Cr": 1.57, "O1": -0.1, "O2": -0.09}, "spin_polarisation_at_fermi_level_percent": 100, "whole_band_gap_of_the_insulating_spin_eV": 2.89, "list_of_orders": [{"order": "parallel spins", "energy_meV_per_magnetic_atom": 0}, {"order": "spins opposed in none of the Cr–Cr pairs at 4.82 Å and all at 9.04 Å", "energy_meV_per_magnetic_atom": 0.2}, {"order": "spins opposed in 1/3 of the Cr–Cr pairs at 4.82 Å and none at 9.04 Å", "energy_meV_per_magnetic_atom": 59}, {"order": "spins opposed in 2/3 of the Cr–Cr pairs at 4.82 Å and none at 9.04 Å", "energy_meV_per_magnetic_atom": 103}]}, "ground_state": {"method": "r²SCAN+U", "program": "dft", "energy_above_hull_meV_per_atom": 100}, "notes_on_the_results": {"notes": ["By their coarse meshes of k-points, the list's energies can be several meV off.", "The magnetic order is undecided, since the lowest states are too close to rank with confidence. One of them has opposed spins and no net moment, and the values are for another.", "This is the lowest state found from 12 collinear starts. The list's distances and energies, per Cr, are from rougher runs with fewer k-points, on the structure relaxed from parallel spins. With the full k-points, and relaxed only where that promised a gain, the best other state lies 0.4 meV per Cr higher. The list leaves out further states, from +103 up.", "The electrons with a U may settle in several states, and this is the lowest that a search found in this cell.", "It is a half-metal, with its gap in the minority spin.", "The crystal comes out as a metal with its U, which suits insulators: a U favours moments, and an order of charges or orbitals that would open a gap can be missed."]}}